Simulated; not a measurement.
{"formula": "CuInTe2", "space_group": "I-42d", "property": "permittivity and refractive index", "units": {}, "notes": ["The starting structure is a measured one from the Crystallography Open Database, with 8 atoms in the primitive cell.", "A method without structure_from relaxed the crystal itself. Its time sums all of its runs on this crystal, with any search of magnetic orders. A method with structure_from starts from that ground state, whose runs its time leaves out, and so does one with relaxed_again_from, which then relaxes the crystal by its own method. Runs on elements and free atoms, which many crystals share, are mostly left out too. Machines differ, so like runs' times can differ severalfold. K-points are counted before symmetry."], "calculated": {"meta-GGAs": [{"method": "r²SCAN with spin–orbit coupling", "program": "dft", "structure_from": "r²SCAN+rVV10", "calculation": "an absorption spectrum with spin–orbit coupling", "qualified_as": {"electronic permittivity": "by independent particles and with the shift to HSE06's gap; a mean over directions", "refractive index": "by independent particles and with the shift to HSE06's gap, at long wavelengths; a mean over directions", "birefringence": "by independent particles and with the shift to HSE06's gap, at long wavelengths; in size"}, "values": {"electronic permittivity": 10.5, "refractive index": 3.24, "birefringence": 0.0885}, "vCPU_hours": 20, "longest_run": "r²SCAN+SOC single point with independent-particle optics (8 atoms, 245 k-points, 6,615-point k-mesh for the optics, 86 empty bands): 32 min on 32 vCPUs (Intel Xeon)"}, {"method": "r²SCAN+rVV10 with independent particles and r²SCAN+rVV10's gap", "program": "dft", "structure_from": "r²SCAN+rVV10", "calculation": "an absorption spectrum", "qualified_as": {"electronic permittivity": "a mean over directions", "refractive index": "at long wavelengths; a mean over directions", "birefringence": "at long wavelengths; in size"}, "values": {"electronic permittivity": 12.2, "refractive index": 3.49, "birefringence": 0.105}, "vCPU_hours": 0.3, "longest_run": "r²SCAN+rVV10 single point with independent-particle optics (8 atoms, 147 k-points, 43 empty bands): 3.7 min on 4 vCPUs (Intel Xeon)"}], "hybrid functionals": [{"method": "r²SCAN+rVV10 with independent particles and HSE06's gap", "program": "dft", "structure_from": "r²SCAN+rVV10", "calculation": "an absorption spectrum", "qualified_as": {"electronic permittivity": "a mean over directions", "refractive index": "at long wavelengths; a mean over directions", "birefringence": "at long wavelengths; in size"}, "values": {"electronic permittivity": 10.3, "refractive index": 3.2, "birefringence": 0.0836}, "vCPU_hours": 0.74, "longest_run": "r²SCAN+rVV10 single point with independent-particle optics (8 atoms, 147 k-points, 43 empty bands): 3.2 min on 4 vCPUs (Intel Xeon)"}], "GW and the Bethe–Salpeter equation": [{"method": "r²SCAN+rVV10 with independent particles and G₀W₀'s gap", "program": "dft", "structure_from": "r²SCAN+rVV10", "calculation": "an absorption spectrum", "qualified_as": {"electronic permittivity": "a mean over directions", "refractive index": "at long wavelengths; a mean over directions", "birefringence": "at long wavelengths; in size"}, "notes": ["A shift to G₀W₀'s gap, with no excitons to draw the absorption back down, tends to make the index and its dispersion too low, most where the gap is wide."], "values": {"electronic permittivity": 10.4, "refractive index": 3.23, "birefringence": 0.0851}, "vCPU_hours": 4.3, "longest_run": "G₀W₀@r²SCAN quasiparticle energies with their ground state (8 atoms, 75 k-points, 606 bands, 100 eV screening cutoff): 9.3 min on 16 vCPUs (AMD EPYC)", "notes_on_the_results": {"notes": ["The compact d levels of Cu converge very slowly with the basis in GW, so where they form a band edge, the gap rests on the DFT code's correction for that basis, and may be off by a few tenths of an eV."]}}]}, "without_a_value": [{"methods": ["the dielectric response, on PBE"], "why": "Our set-up doesn't run it: A permittivity needs an insulator, and this crystal has no gap, or almost none. That goes by its ground state in PBE, and not by the real crystal."}, {"methods": ["the dielectric response, on PBE+D3"], "why": "It ran, and gave no value of this that we count. Its report says: This tool's values are printed only as calculated, and are too unsure to count as results. In PBE+D3 the gap is only 0.09 eV, which is under the limit that we set for relying on the response to a field."}, {"methods": ["the dielectric response, on r²SCAN+rVV10", "the dielectric response, on r²SCAN", "the dielectric response, on r²SCAN+D3", "the dielectric response, on r²SCAN+D4", "the electrons' response (functional: r2scan)"], "why": "It ran, and gave no value of this that we count. Its report says: This tool's values are printed only as calculated, and are too unsure to count as results. The response to a field didn't converge with the k-points."}, {"methods": ["a repeat of the dielectric response, on r²SCAN+rVV10"], "why": "It ran, and gave no value of this that we count. Its report says: The response to a field didn't converge with the k-points."}, {"methods": ["the dielectric response, on HSE06", "the dielectric response, on HSEsol", "the dielectric response, on r²SCANh", "the electrons' response (functional: hse06)"], "why": "It ran, and gave no value of this that we count. Its report says: This tool's values are printed only as calculated, and are too unsure to count as results. The response to a field didn't converge with the k-points of our usual mesh, and no finer one was run."}, {"methods": ["the dielectric response, on HSE06+D3", "the dielectric response, on PBE0", "the dielectric response, on r²SCAN0"], "why": "It ran, and gave no value of this that we count. Its report says: This tool's values are printed only as calculated, and are too unsure to count as results. The response to a field didn't converge with the k-points of our usual mesh, nor with those of a finer one."}, {"methods": ["the dielectric response, on B3LYP"], "why": "It gave no result. The electrons, or their response, did not reach self-consistency."}, {"methods": ["the dielectric response, on LDA"], "why": "It ran, and gave no value of this that we count. Its report says: This tool's values are printed only as calculated, and are too unsure to count as results. In LDA the gap is only 0.05 eV, which is under the limit that we set for relying on the response to a field."}, {"methods": ["the dielectric response, on PBEsol"], "why": "Our set-up doesn't run it: A permittivity needs an insulator, and this crystal has no gap, or almost none. That goes by its ground state in PBEsol, and not by the real crystal."}, {"methods": ["the dielectric response, on RPBE"], "why": "Our set-up doesn't run it: A permittivity needs an insulator, and this crystal has no gap, or almost none. That goes by its ground state in RPBE, and not by the real crystal."}, {"methods": ["the dielectric response, on revPBE"], "why": "Our set-up doesn't run it: A permittivity needs an insulator, and this crystal has no gap, or almost none. That goes by its ground state in revPBE, and not by the real crystal."}, {"methods": ["the dielectric response, on BLYP"], "why": "Our set-up doesn't run it: A permittivity needs an insulator, and this crystal has no gap, or almost none. That goes by its ground state in BLYP, and not by the real crystal."}, {"methods": ["the dielectric response, on revPBE+D3"], "why": "It ran, and gave no value of this that we count. Its report says: This tool's values are printed only as calculated, and are too unsure to count as results. In revPBE+D3 the least direct gap is only 0.21 eV, which is under the limit that we set for relying on the response to a field."}, {"methods": ["the electrons' response (functional: pbesol)"], "why": "It ran, and gave no value of this that we count. Its report says: Electronic permittivity: no result. In PBEsol the crystal has no gap, or almost none, and so no permittivity."}]}